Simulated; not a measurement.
{"formula": "Lu6UO12", "space_group": "R-3", "property": "lattice thermal conductivity", "of": {"temperature_K": 300}, "method": {"name": "the phonons' Boltzmann equation with three-phonon, four-phonon and isotope scattering, and wave-like tunnelling between branches, on forces from r²SCAN", "program": "The DFT code, phono3py 4.13 and FourPhonon 1.3, with our own scripts for the force constants", "known_error": "In our test of r²SCAN near 300 K on 44 crystals that are bonded in three dimensions, it lay typically 13% above single crystals' measured values and 50% above polycrystals', and one in ten was off by a factor of 2."}, "notes": ["The crystal is taken as perfectly ordered, and any mixing of its elements on one kind of site, as in a solid solution, would usually lower the conductivity, and greatly if their masses differ widely.", "The conductivity is a mean over directions, for the perfect lattice as it is at 0 K, whether or not that survives to this temperature.", "The force constants were fitted to the forces in 74 randomly displaced supercells, with Born charges found by perturbation theory with r²SCAN.", "The strongest bonds set the cubic forces' share, which says little of a loosely held atom.", "The carriers' medians are weighted by the heat that each mode carries, and that of the free path needn't be the product of the other two. These medians follow whichever modes still carry the heat, so more scattering can raise them.", "Branches are counted from the lowest at each wavevector.", "The phonons' mesh has 375 wavevectors, and a listed mode's share of the heat is that of all its equivalent wavevectors together. The modes nearest Γ also stand for the longer waves that the mesh misses, so their shares, and those of the lowest frequencies, depend on the mesh.", "Tunnelling between branches is in the conductivity, and is left out of the shares of the heat and of the medians.", "Wavevectors q are in the reciprocal axes of the conventional cell. After ≡ comes the shortest equivalent one.", "The vibrations are calculated without spin–orbit coupling, which can shift them with such heavy atoms.", "The remaining notes are on the crystal's structure and ground state.", "Where empty 5f levels set the gap, that in r²SCAN can be far narrower than a hybrid functional's, and we haven't tested it against measurement.", "With spin–orbit coupling a gap in r²SCAN is usually too narrow, so it needn't be nearer the real one than the gap without."], "values": {"conductivity_W_per_m_K": 5.3, "conductivity_by_axis_W_per_m_K": {"a": 4.7, "b": 4.7, "c": 6.4}, "isotopically_pure_conductivity_W_per_m_K": 5.3, "conductivity_in_100_nm_grains_W_per_m_K": 3.1, "conductivity_by_axis_within_one_100_nm_grain_W_per_m_K": {"a": 2.8, "b": 2.8, "c": 3.8}, "frequency_below_which_heat_is_carried_in_100_nm_grains_cm-1": {"50%": 57, "90%": 225}, "percent_of_heat_by_the_lowest_three_branches_in_100_nm_grains": 65, "lattice_thermal_diffusivity_mm2_per_s": 2.1, "isochoric_heat_capacity_MJ_per_m3_K": 2.5, "heat_carriers": {"median_free_path_nm": 81, "median_speed_km_per_s": 2.6, "median_lifetime_ps": 26, "percent_of_heat_capacity_that_carries_half_the_heat": 0.39}, "frequency_below_which_heat_is_carried_cm-1": {"50%": 43, "90%": 128}, "percent_of_heat_by_frequency_cm-1": {"0 to 25": 21, "25 to 50": 39, "50 to 75": 20, "75 to 100": 6, "100 to 125": 4, "125 to 150": 2, "150 to 175": 1, "175 to 200": 1, "200 to 225": 0, "225 to 250": 1, "over 250": 5}, "percent_of_heat_by_branch": {"1": 21, "2": 35, "3": 23, "4": 2, "5": 2, "6": 1, "7 to 57": 15}, "modes_that_carry_the_most_heat": [{"branch": 2, "at": "q = (1/5, 0, 0)", "equivalent_wavevectors": 6, "frequency_cm-1": 21, "speed_km_per_s": 2.9, "lifetime_ps": 120, "percent_of_heat": 10.0}, {"branch": 3, "at": "q = (1/5, 0, 0)", "equivalent_wavevectors": 6, "frequency_cm-1": 38, "speed_km_per_s": 4.7, "lifetime_ps": 32, "percent_of_heat": 6.9}, {"branch": 3, "at": "q = (0, 1/5, 1/5)", "equivalent_wavevectors": 6, "frequency_cm-1": 55, "speed_km_per_s": 4.7, "lifetime_ps": 29, "percent_of_heat": 5.4}, {"branch": 2, "at": "q = (1/5, 0, 1/5)", "equivalent_wavevectors": 6, "frequency_cm-1": 31, "speed_km_per_s": 2.8, "lifetime_ps": 66, "percent_of_heat": 4.2}, {"branch": 1, "at": "q = (1/5, 0, 0)", "equivalent_wavevectors": 6, "frequency_cm-1": 18, "speed_km_per_s": 2.5, "lifetime_ps": 58, "percent_of_heat": 3.7}, {"branch": 3, "at": "q = (1/5, 0, 1/5)", "equivalent_wavevectors": 6, "frequency_cm-1": 49, "speed_km_per_s": 4.2, "lifetime_ps": 21, "percent_of_heat": 3.2}, {"branch": 3, "at": "q = (0, 0, 1/5)", "equivalent_wavevectors": 2, "frequency_cm-1": 38, "speed_km_per_s": 5.1, "lifetime_ps": 36, "percent_of_heat": 3.1}, {"branch": 1, "at": "q = (0, 0, 1/5)", "equivalent_wavevectors": 2, "frequency_cm-1": 20, "speed_km_per_s": 2.7, "lifetime_ps": 130, "percent_of_heat": 3.0}], "heat_capacity_weighted_anharmonic_linewidth_percent_of_frequency": 2.1, "cubic_forces_at_classical_thermal_displacements_percent_of_harmonic": 14, "four_phonon_percent_of_heat_carrying_phonons_scattering": 14, "tunnelling_percent_of_conductivity": 8}, "structure": {"cell": {"a": 9.786, "c": 9.169}, "sites": [["Lu", "18f", 0.0348, 0.2495, 0.6399], ["U", "3a", 0, 0, 0], ["O", "18f", 0.0281, 0.2178, 0.3955], ["O", "18f", 0.0312, 0.1966, 0.884]], "relaxed_in": "r²SCAN", "starting_structure": "a calculated one from the Materials Project"}, "ground_state": {"method": "r²SCAN", "program": "dft", "energy_above_hull_meV_per_atom": 0, "magnetic_order": "none"}, "notes_on_the_results": {"notes": ["The conductivity would be 17% higher without four-phonon scattering, and unchanged in the relaxation-time approximation.", "Our own correction for the longest sound waves, which phono3py's mesh samples poorly, gives 18% of the conductivity.", "The grains' walls are taken to scatter every phonon. The conductivity in grains includes 0.43 W/(m K) of tunnelling, which was calculated again with the walls' scattering added to the modes' widths. The values by axis within one grain include tunnelling.", "Tunnelling isn't calculated again for the mean values without four-phonon scattering and with one isotope of each element, but is held at 0.44 W/(m K).", "By the fitted force constants, the lowest optical mode at Γ is 85 cm⁻¹, with 93% of its kinetic energy on Lu; and the lowest mode of the waves that double the cell, at q = (0, 1/2, 1) ≡ (1/2, 1/2, 0), is 42 cm⁻¹, with 85% of its kinetic energy on Lu and 15% on O. A mode can be low because its atoms are heavy, so these shares needn't show which atom is held most loosely.", "A separate calculation of its harmonic spectrum, by frozen waves, found no imaginary mode at its own wavevectors."]}, "run_times": {"this_property": ["Drawing of randomly displaced supercells: 3 s on 4 vCPUs (Intel Xeon).", "r²SCAN single point, 52 runs: from 9 s (57 atoms, 2×2×2 k-mesh) to 90 s (95 atoms, 6 k-points) on 16 vCPUs, summing to 28 min.", "r²SCAN single point, 3 runs (95 atoms): from 4 s (2×2×2 k-mesh) to 5 s (16 k-points) on one H100 GPU, summing to 13 s.", "r²SCAN single point, 23 runs: from 27 s (57 atoms, 2×2×2 k-mesh) to 5.5 min (95 atoms, 4 k-points) on 4 vCPUs, summing to 33 min.", "r²SCAN DFPT permittivity and Born charges with their ground state (19 atoms, 81 k-points, 200-point k-mesh for the field's response in a reduced basis): 5.2 min on 16 vCPUs (AMD EPYC).", "phono3py and FourPhonon, phonon Boltzmann transport with three-phonon scattering and randomly sampled four-phonon processes, after a fit of force constants to given forces (19 atoms, 375 three-phonon q-points): 3.4 min on 16 vCPUs (AMD EPYC).", "Together these used 12 vCPU-hours and 13 s of an H100."]}}